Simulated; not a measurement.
{"formula": "Mg2Ge", "space_group": "Fm-3m", "property": "the elastic constants, and the bulk, shear and Young's moduli, in HSE06+D3", "method": {"name": "small strains in HSE06, starting from the crystal as relaxed in HSE06+D3", "program": "dft", "run_in": "HSE06+D3", "as_run": ["The DFT code strained the relaxed crystal in HSE06+D3. Its stresses are corrected for a coarse k-mesh by runs of r²SCAN+rVV10."], "in_general": "The crystal is relaxed in HSE06, with D3 dispersion if its ground state is in HSE06+D3 or has layers, chains or molecules, and strained slightly along each independent direction, in its magnetic order. Each cell's atoms are relaxed on a coarse k-mesh, and r²SCAN's change of stress on a fine one corrects for that, except in magnetic, correlated or nearly gapless insulators. The moduli are Hill's means at 0 K. The DFT code relaxes the crystal and each strained cell's atoms, and gives the stresses. Our own scripts combine them and fit the constants."}, "notes": ["The DFT code strained the relaxed crystal in HSE06+D3. Its stresses are corrected for a coarse k-mesh by runs of r²SCAN+rVV10."], "values": {"bulk_modulus_in_HSE06+D3_in_GPa": 61, "shear_modulus_in_HSE06+D3_in_GPa": 53, "Young's_modulus_in_HSE06+D3_in_GPa": 124}, "structure": {"cell": {"a": 6.267}, "sites": [["Mg", "8c", 0.25, 0.25, 0.25], ["Ge", "4a", 0, 0, 0]], "relaxed_in": "HSE06+D3", "starting_structure": "a measured one from the Crystallography Open Database"}, "notes_on_the_results": {"notes": ["Elastic constants in GPa (atoms relaxed under strains of about 1%): C₁₁ = 132, C₁₂ = 26.1, C₄₄ = 53.9.", "A polycrystal, by Hill's mean: bulk modulus 61.2 GPa, shear modulus 53.4 GPa, Young's modulus 124 GPa, Poisson's ratio 0.16.", "Held at the hybrid's lattice and not its own, and with its atoms relaxed, r²SCAN+rVV10 gives a bulk modulus of 66.6 GPa and a shear modulus of 54.5 GPa."]}, "run_times": {"this_calculation": ["r²SCAN+rVV10 relaxation in a fixed cell for the elastic constants, 3 runs (3 atoms, 17×17×17 k-mesh): from 3 s (1 step) to 66 s (3 steps) on 16 vCPUs (Intel Xeon), summing to 85 s.", "HSE06+D3 relaxation in a fixed cell for the elastic constants, 2 runs (3 atoms, 5×5×5 k-mesh, 1 step): 16 to 37 s each on 16 vCPUs (Intel Xeon).", "r²SCAN+rVV10 single point for the elastic constants, 2 runs (3 atoms, 5×5×5 k-mesh): 3 s each on 4 vCPUs (Intel Xeon).", "r²SCAN+rVV10 single point for the elastic constants, 2 runs (3 atoms, 17×17×17 k-mesh): 12 to 13 s each on 16 vCPUs (Intel Xeon).", "Together these used 44 vCPU-minutes."]}}